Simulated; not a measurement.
{"formula": "Zr2ON2", "space_group": "Pnma", "property": "Bader charges", "method": {"name": "r²SCAN, with Bader's analysis of the density", "program": "our DFT code", "known_error": "In our tests on over 100 crystals, our DFT code's and VASP's mean charges of an element differed by 0.01 e in the median, and by about 0.3 e at most, in perchlorates, where our DFT code's match a calculation with all the electrons."}, "notes": ["A Bader charge is not an oxidation state: in a salt it's usually smaller, and in an alloy it also counts how the atoms share the space.", "Our own script averages the atoms' charges, and gives any maximum of the density on a bond between two like atoms of a non-metal or metalloid to those atoms."], "caution": "The crystal's structure or ground state is in some doubt; see the notes after the results.", "structure": {"cell": {"a": 8.533, "b": 3.126, "c": 8.467}, "sites": [["Zr", "4c", 0.0046, 0.25, 0.1781], ["Zr", "4c", 0.1811, 0.25, 0.5016], ["O", "4c", 0.2743, 0.25, 0.1894], ["N", "4c", 0.1234, 0.25, 0.9441], ["N", "4c", 0.4524, 0.25, 0.8671]], "relaxed_in": "r²SCAN", "starting_structure": "a calculated one from the Materials Project"}, "values": {"mean_charges_e": {"Zr": 2.39, "O": -1.34, "N": -1.72}, "mean_basin_volumes_Å3": {"Zr": 10.3, "O": 11.6, "N": 12.1}}, "ground_state": {"method": "r²SCAN", "program": "our DFT code", "energy_above_hull_meV_per_atom": 100, "magnetic_order": "none"}, "notes_on_the_results": {"notes": ["The remaining notes are on the crystal's structure and ground state.", "The crystal lies 100 meV per atom above another structure of this formula, one from the Materials Project in space group P1.", "In r²SCAN, a gap as narrow as this crystal's is often half the real one, or less."]}, "run_times": {"this_property": ["Our DFT code, r²SCAN single point with Bader charges (20 atoms, 162 k-points): 41 s on 4 vCPUs (Intel Xeon)."]}}